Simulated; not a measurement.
{"formula": "Mn7SiO12", "space_group": "I4_1/acd", "property": "the elastic constants, and the bulk, shear and Young's moduli", "method": {"name": "small strains, starting from the crystal as relaxed in r²SCAN+D4", "program": "our DFT code", "run_in": "r²SCAN+D4", "as_run": ["Our DFT code strained the relaxed crystal, in r²SCAN+D4."], "in_general": "The cell is strained slightly along each independent direction, its atoms are relaxed, and the elastic constants are read from the stresses, in the ground state's own method and magnetic order. The moduli are Hill's means for a dense polycrystal at 0 K. They say how a perfect crystal gives at first, and nothing of when it yields or breaks. Our DFT code, VASP or ABINIT gives the forces and stresses, and our own scripts fit the constants to them. Outside our DFT code they also relax the atoms, and they correct VASP's stress for its cutoff."}, "notes": ["Our DFT code strained the relaxed crystal, in r²SCAN+D4."], "values": {"bulk_modulus_in_GPa": 190, "shear_modulus_in_GPa": 73, "Young's_modulus_in_GPa": 193}, "structure": {"origin_choice": 2, "cell": {"a": 9.427, "c": 18.648}, "sites": [["Mn", "8b", 0, 0.25, 0.125], ["Mn", "16c", 0, 0, 0], ["Mn", "16e", 0.0359, 0, 0.25], ["Mn", "16f", 0.2316, 0.4816, 0.125], ["Si", "8a", 0, 0.25, 0.375], ["O", "32g", 0.0774, 0.1335, 0.9253], ["O", "32g", 0.1019, 0.1023, 0.6946], ["O", "32g", 0.145, 0.0715, 0.0569]], "relaxed_in": "r²SCAN+D4", "starting_structure": "a measured one from the Crystallography Open Database"}, "notes_on_the_results": {"notes": ["Elastic constants in GPa (atoms relaxed under strains of about 1%, x along a and y in the plane of a and b): C₁₁ = 282, C₁₂ = 135, C₁₃ = 141, C₃₃ = 319, C₄₄ = 81.1, C₆₆ = 51.6.", "A polycrystal, by Hill's mean: bulk modulus 190 GPa, shear modulus 72.6 GPa, Young's modulus 193 GPa, Poisson's ratio 0.33.", "A scan of these strained cells with the program dftd4 found no sharp step in D4."]}, "run_times": {"this_calculation": ["Our DFT code, r²SCAN+D4 relaxation in a fixed cell for the elastic constants, 5 runs (80 atoms, 5×5×5 k-mesh, spin-polarised): from 7.1 min (2 steps) to 2.6 h (8 steps) on 16 vCPUs, summing to 5.1 h.", "dftd4, D4 dispersion coefficients under strain (80 atoms): 3 s on 4 vCPUs (AMD EPYC).", "Together these used 81 vCPU-hours."]}}